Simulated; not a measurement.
{"formula": "Ca11Al14O32", "space_group": "C2", "property": "doping limits", "method": {"name": "r²SCAN supercells of the charged native defects, at one k-point, corrected for their size, and set against HSE06's band edges", "program": "VASP 6.6.1, with our DFT code for the band edges and the permittivity, and pydefect 0.10.1 for the correction", "known_error": "Where two crystals' limits differed by 0.75 eV or more, the one with the lower value had reached the higher measured carrier density in 26 of 26 p-type pairs, mostly against three oxides, and 36 of 47 n-type ones, and in wide gaps the limits can be too hopeful by 0.7 eV or more."}, "notes": ["A limit is the Fermi level at which the first of these native defects costs nothing, and says nothing of whether a dopant dissolves or is shallow.", "The remaining notes are on the crystal's structure and ground state.", "The gap in r²SCAN is typically 20 to 30% too narrow, by our tests."], "caution": "Some of these results are doubtful; see the notes after them.", "values": {"host_band_gap_eV": 4.9, "p_type_limit_above_valence_band_eV": 2.48, "n_type_limit_below_conduction_band_eV": -0.97, "growth_for_these_limits": "the best for each doping", "are_only_lower_bounds": true}, "structure": {"cell": {"a": 16.972, "b": 11.986, "c": 11.945, "beta": 134.74}, "sites": [["Ca", "2a", 0, 0, 0], ["Ca", "2a", 0, 0.4742, 0], ["Ca", "2b", 0, 0.7275, 0.5], ["Ca", "4c", 0.1124, 0.8637, 0.8609], ["Ca", "4c", 0.1338, 0.3558, 0.3882], ["Ca", "4c", 0.2477, 0.1111, 0.6321], ["Ca", "4c", 0.2499, 0.6098, 0.8871], ["Al", "2a", 0, 0.7359, 0], ["Al", "2b", 0, 0.9886, 0.5], ["Al", "4c", 0.017, 0.5936, 0.2498], ["Al", "4c", 0.0176, 0.1269, 0.2868], ["Al", "4c", 0.1255, 0.3592, 0.8735], ["Al", "4c", 0.2263, 0.8772, 0.2124], ["Al", "4c", 0.2325, 0.8434, 0.7496], ["Al", "4c", 0.2492, 0.6098, 0.6251], ["O", "4c", 0.0325, 0.2602, 0.7382], ["O", "4c", 0.0434, 0.4652, 0.8492], ["O", "4c", 0.0556, 0.6449, 0.1548], ["O", "4c", 0.0622, 0.0582, 0.4525], ["O", "4c", 0.0644, 0.6787, 0.748], ["O", "4c", 0.0683, 0.0458, 0.8844], ["O", "4c", 0.0948, 0.8274, 0.034], ["O", "4c", 0.1008, 0.8968, 0.6555], ["O", "4c", 0.1475, 0.5534, 0.436], ["O", "4c", 0.1497, 0.1633, 0.3613], ["O", "4c", 0.1805, 0.4235, 0.2456], ["O", "4c", 0.1918, 0.0145, 0.2232], ["O", "4c", 0.1926, 0.7106, 0.6571], ["O", "4c", 0.2148, 0.4128, 0.8607], ["O", "4c", 0.2174, 0.3052, 0.0659], ["O", "4c", 0.2189, 0.2957, 0.6302]], "relaxed_in": "r²SCAN", "starting_structure": "a calculated one from the Materials Project"}, "ground_state": {"method": "r²SCAN", "program": "our DFT code", "energy_above_hull_meV_per_atom": 14, "magnetic_order": "none"}, "notes_on_the_results": {"notes": ["The limits are from vacancies of Ca, Al and O; interstitial Ca, Al and O; the antisites O on Ca, O on Al, Ca on O, Al on O, Al on Ca and Ca on Al. Of the sites of Ca, Al and O, only three each were calculated. Net charges are in brackets, with any spin. With its electrons paired, each is taken at its usual charges, or, if it has none, at growing charges of both signs, up to one that is too great for it, and beyond 4 only as far as its ions' full charges lead. Unpaired electrons are tried where one of those states has a level for them. A listed state needn't be the defect's stable one anywhere in the gap, and at a high charge may include carriers that the host traps beside it. The supercell has 57 atoms, and its images lie 10.4 Å apart. There, at one mean-value k-point, away from Γ, VASP relaxed 139 defect structures with PBEsol, and then, with r²SCAN, each defect's best at each charge that it held. A relaxation stops, often at its first step in the second functional, once it is predicted to gain under 4 meV more in the first or 8 meV in the second, and that gain is counted. One that runs out of steps may have up to 50 meV left. The size correction (after Kumagai and Oba) uses a static permittivity of 5.8 to 6.3 by axis.", "Aligned by the mean electrostatic potential, HSE06's valence-band top lies 0.75 eV below r²SCAN's, and its conduction-band bottom 0.33 eV above r²SCAN's, whose gap is 3.82 eV with the supercell's settings. The chemical potentials are bounded by the crystal's competing phases, calculated in our DFT code with r²SCAN at 0 K, and by O₂ at 1000 K and 1 bar, with free energies from CODATA and the NIST-JANAF tables. Any lower form of its own formula is ignored. These energies put the crystal 14 meV per atom above its competing phases of other formulas, which is within the functional's error, so it is taken as level with them, which narrows the chemical potentials' range or fixes them.", "p-type limit: 2.48 eV, counted from the valence-band top into the gap. With the Fermi level there, interstitial Ca (2+) costs nothing. This is with chemical potentials, counted from the elements at 0 K, of −5.39 eV for Ca, −6.75 eV for Al and −1.10 eV for O, in equilibrium with O₂ gas at 1000 K and 1 bar, solid Ca₅Al₆O₁₄ from the Materials Project and solid CaAl₂O₄ from the Materials Project.", "In that growth, with the Fermi level at the valence-band top, the formation energies, in the order in which the donors would pin it, are −4.96 eV for interstitial Ca (2+), −2.95 eV for interstitial Al (3+), −2.68 eV for Ca on O (4+), −1.80 eV for Ca on O (3+, spin 1/2), −0.86 eV for the O vacancy (2+), −0.46 eV for Al on O (5+), −0.03 eV for Ca on O (2+), 0.06 eV for Al on Ca (+), 0.44 eV for Al on O (4+, spin 1/2), 1.58 eV for Al on O (3+), 4.82 eV for Al on O (2+, spin 1/2), 5.43 eV for O on Al (2+, spin 1/2), 5.96 eV for O on Ca (2+), 5.52 eV for O on Al (+, spin 1) and 8.49 eV for Al on O (+). For a lower form of O on Ca (2+) and O on Ca (+) there is only a rough estimate from PBEsol, by which each would pin the Fermi level later. Interstitial Ca (2+) has 6 O at 2.37 to 2.49 Å.", "n-type limit: −0.97 eV, counted from the conduction-band bottom into the gap, and so inside the band. Only with the Fermi level there would the Ca vacancy (2−) cost nothing. This is with chemical potentials, counted from the elements at 0 K, of −0.94 eV for Ca, −0.07 eV for Al and −5.55 eV for O, in equilibrium with solid Ca₅Al₆O₁₄ from the Materials Project, solid CaAl₂O₄ from the Materials Project, solid CaAl₂ from the Materials Project and solid Ca₆Al₇O₁₆ from the Materials Project.", "In that growth, with the Fermi level at the conduction-band bottom, the formation energies, in the order in which the acceptors would pin it, are 1.93 eV for the Ca vacancy (2−), 1.97 eV for interstitial O (2−), 6.09 eV for O on Ca (4−), 6.58 eV for the Al vacancy (3−), 4.40 eV for Al on O (2−, spin 1/2), 11.40 eV for O on Al (5−), 7.06 eV for O on Ca (3−, spin 1/2), 2.56 eV for Ca on Al (−), 2.60 eV for Al on O (−), 11.80 eV for O on Al (4−, spin 1/2), 3.61 eV for interstitial O (−, spin 1/2), 11.56 eV for O on Al (3−), 7.72 eV for O on Ca (2−), 8.31 eV for the Al vacancy (2−, spin 1/2), 5.20 eV for the Ca vacancy (−, spin 1/2), 13.20 eV for O on Al (2−, spin 1/2), 10.82 eV for O on Ca (−, spin 1/2) and 15.72 eV for O on Al (−). Where a defect costs more at a greater charge, by these energies it never takes that charge with the Fermi level in the gap. For a lower form of the Al vacancy (3−) and a lower form of O on Al (5−) there is only a rough estimate from PBEsol, by which each would pin the Fermi level later. Around the Ca vacancy (2−), its 6 nearest O (at first 2.35 to 2.47 Å away) move by 0.1 to 0.6 Å outwards.", "HSE06 often falls short in a gap this wide. DD-RSH-CAM, a hybrid whose exact exchange follows the crystal's screening in r²SCAN, puts the band edges 7.4 eV apart, by our DFT code and without spin–orbit coupling. In oxides that is often 0.5 eV or more too wide. With its edges in place of HSE06's, the same defects would give a p-type limit of 4.28 eV and an n-type limit of −0.28 eV. That can't be trusted across so large a difference, but the limits from HSE06 are probably too hopeful.", "O on Ca (4+), O on Ca (3+) and O on Al (3+) are left out, since each doesn't hold that charge here, and takes electrons from the valence band or from distant atoms. Ca on O (2−), Ca on O (−) and Al on O (3−) are left out, since each doesn't hold that charge here, and gives electrons to the conduction band or to distant atoms. Whether a defect holds a charge was tested only in PBEsol or r²SCAN, so a state that is left out might be held with the Fermi level between r²SCAN's band edge and HSE06's. The n-type limit lies beyond r²SCAN's own band edge, so such a state could pin the Fermi level sooner. A hole or an electron in a wide orbital that is made of a band's own states is taken to move with that band's edge from r²SCAN to HSE06. The formation energies above include that change, which is 0.98 eV for Al on O (2−, spin 1/2). Far inside a band, a charge state that wasn't calculated can form first. So may one that the defect doesn't hold at the band's edge. Such a limit can therefore be too hopeful, by up to about 1 eV."]}, "run_times": {"this_property": ["Our DFT code, r²SCAN single point (57 atoms, 16 k-points): 16 s on 16 vCPUs (AMD EPYC).", "Our DFT code, HSE06 single point (57 atoms, 2×2×2 k-mesh): 3.5 min on 32 vCPUs (AMD EPYC).", "Our DFT code, r²SCAN single point with band energies (57 atoms, 3×3×3 k-mesh, bands at 4 k-points): 28 s on 16 vCPUs (AMD EPYC).", "Our DFT code, r²SCAN DFPT Γ-point phonons, permittivity and Born charges with their ground state (57 atoms, 16 k-points, further k-points of its own for the field's response): 6.4 min on 16 vCPUs (AMD EPYC).", "pydefect, finite-size charge corrections, 175 runs: 1 to 3 s each on 4 vCPUs, summing to 5.9 min.", "Our DFT code, r²SCAN DFPT permittivity and Born charges with their ground state (57 atoms, 16 k-points, further k-points of its own for the field's response): 50 s on 16 vCPUs (AMD EPYC).", "Our DFT code, RPA@r²SCAN dielectric matrix at one q-point with its ground state (57 atoms, 1 k-point, 3,600 empty bands, 100 eV screening cutoff): 3.3 min on 16 vCPUs (AMD EPYC).", "Our DFT code, DD-RSH-CAM single point (57 atoms, 2×2×2 k-mesh): 6.7 min on 32 vCPUs (AMD EPYC).", "Its runs, timed or not, include those on the perfect crystal, and any on an element, but not those behind its hull of competing phases."]}}